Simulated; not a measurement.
{"title": "Diffusion of Pd through WC, by C vacancies", "series": ["Guests in WC, on the C site", "Pd in conducting carbides, on a non-metal's site"], "method": "Plane-wave PAW DFT in our DFT code, in a neutral periodic cell of the ideal crystal, of fixed size, at 0 K, with no zero-point energy or spin–orbit coupling. The learned potential PET-OMat-S 1.0 proposed starting structures, and gives none of the values. r²SCAN relaxed them with quicker settings: a 2×2×2 k-mesh, a smearing of 0.2 eV, coarser grids, larger cores for a host's late metals, and plane waves that fade out around 390 eV. r²SCAN's energies are single points at those structures, on a 6×6×6 mesh (interpolated from a coarser one) with that cutoff at 390 eV and a search for lower electronic and magnetic states, and are extrapolated from a smearing of 0.1 eV to none. PBEsol, RPBE and optB86b-vdW gave single points on the coarse mesh, with spin only where r²SCAN has moments and with those structures stretched to each one's own lattice, and take r²SCAN's correction for the mesh.", "search": "The potential found 13 forms and tried 82 paths between them. r²SCAN then made 13 relaxations, screened the saddles that could matter by single points, and made 7 climbing-image elastic bands, from bent starts. No saddle's vibrations were calculated. The search allows one vacancy, within 5.2 Å of the guest, and at most one host atom on a wrong site, so it leaves out clusters of vacancies. This is diffusion through the perfect lattice, while in a real film grain boundaries are often much faster.", "definitions": "The migration barrier is the highest saddle of the lowest path found on which the guest can travel without end, over the defect's lowest form. The pair has to travel as a whole, so the vacancy must also get round the guest, or leave it and come back. A binding energy is positive where the two attract. The activation energies are the highest saddle over the lone guest on its site, with and without the cost of making the vacancy, and hold at low temperature while few guests are paired. But where a vacancy costs less than the binding energy, most guests on these sites are paired in equilibrium, so the one with equilibrium vacancies counts from the pair, and equals the migration barrier. Clusters aren't allowed for. A guest that prefers another sort of site has to pay that difference too. A removed host atom goes to a reservoir at either of two limits. Each is where the host meets that pure element (body-centred cubic W; diamond) or, if that comes first, where the other element's vacancies cost nothing. Each method has its own limits, which are named as in r²SCAN. These are outer bounds, which ignore antisites, the host's other compounds and any that the guest would form. A relaxation volume is by how much the defect would swell the crystal at a fixed shape (which the bulk modulus also assumes), and directions are on the conventional cell's three axes.", "known_errors": "Against measurements, the main method's activation energies with equilibrium vacancies, taken at a pure element's chemical potential or midway between the two and not at these records' narrower limits, were 51% off on average (2.25 eV, and at worst 101% too high, for Mo in MoSi₂) for 10 cases in TiC, ZrC, NbC, NiAl, MoSi₂, TiSi₂, CoSi₂ and TiN, and 9 were too high. That misses our mark for the values. The other functionals erred alike. The cell's size and the search's limits explain a part. The rest, which wasn't tested, is probably that real samples are off stoichiometry, and diffuse by clusters of defects or along boundaries. So diffusion in a real film may be many decades faster. The barrier wasn't checked apart from the other terms. In tests, a final mesh 1.6 times as dense moved 9 barriers by 0.01 eV on average (0.4% of their size, and 0.03 eV at most), and 21 vacancies' formation energies by 0.03 eV on average (1.4% of their size, and 0.13 eV at most). Cells of twice the size moved 14 barriers by 0.09 eV on average (3.0% of their size, and 0.39 eV at most), and 12 vacancies' formation energies by 0.07 eV on average (2.3% of their size, and 0.29 eV at most). VASP in our DFT code's place moved 7 barriers by 0.01 eV on average (0.3% of their size, and 0.02 eV at most), and 4 vacancies' formation energies by 0.01 eV on average (0.3% of their size, and 0.02 eV at most). The search can miss a lower path or form. Of 53 routes that a test searched again, twice as hard and with other potentials, 4 ended with a saddle or a resting form over 0.1 eV lower, and 2 with one that much higher, by up to 23% of the barrier. Binding energies are less sure in proportion. The denser mesh moved 7 of them by 0.03 eV on average (9% of their size, and 0.06 eV at most), and the larger cells moved 10 by 0.04 eV (10%, and 0.14 eV at most).", "doubts": ["Some of these results are doubtful; see the notes after them."], "host": {"name": "WC", "structure": "WC type", "space_group": "P-6m2 (187)", "r²SCAN lattice constants, Å": [2.913, 2.913, 2.836], "r²SCAN bulk modulus, GPa": 404, "supercell": "128 sites, at least 11.34 Å from their images", "formation energy, eV per atom": {"r²SCAN": -0.23, "PBEsol": -0.25, "RPBE": -0.2, "optB86b-vdW": -0.25}, "r²SCAN mean Bader charges, e": {"W": 1.49, "C": -1.49}, "r²SCAN chemical potentials, in eV from the pure elements'": {"W-rich": {"W": 0.0, "C": -0.46}, "C-rich": {"W": -0.46, "C": 0.0}}}, "values": {"migration barrier, eV": {"r²SCAN": 3.86, "PBEsol": 3.6, "RPBE": 3.5, "optB86b-vdW": 3.61}, "vacancy's formation energy, eV": {"against pure C": {"r²SCAN": 2.64, "PBEsol": 2.65, "RPBE": 2.4, "optB86b-vdW": 2.65}, "W-rich": {"r²SCAN": 2.17, "PBEsol": 2.16, "RPBE": 2.0, "optB86b-vdW": 2.16}, "C-rich": {"r²SCAN": 2.64, "PBEsol": 2.65, "RPBE": 2.4, "optB86b-vdW": 2.65}}, "activation energy with equilibrium vacancies, eV": {"W-rich": {"r²SCAN": 5.31, "PBEsol": 5.0, "RPBE": 4.77, "optB86b-vdW": 5.0}, "C-rich": {"r²SCAN": 5.77, "PBEsol": 5.49, "RPBE": 5.17, "optB86b-vdW": 5.49}}, "binding energy of the lowest pair, eV": {"r²SCAN": 0.72, "PBEsol": 0.76, "RPBE": 0.73, "optB86b-vdW": 0.77}, "activation energy at a fixed concentration of vacancies, eV": {"r²SCAN": 3.13, "PBEsol": 2.84, "RPBE": 2.77, "optB86b-vdW": 2.84}, "r²SCAN binding energy of a pair 5.05 Å apart, partly with the quicker settings, eV": -0.13, "the path's highest hop that moves the guest": {"in which": "the guest moves 2.7 Å", "its top over the lowest pair, eV": {"r²SCAN": 1.42, "PBEsol": 1.44, "RPBE": 1.33, "optB86b-vdW": 1.47}}, "directions": "That barrier is for travel within the (0 0 1) plane or any equivalent. A vacancy that goes further than 5.2 Å from the guest wasn't tried, and might open more directions at that barrier.", "migration barrier in all three dimensions (an upper bound), eV": {"r²SCAN": 5.14, "PBEsol": 5.14, "RPBE": 4.75, "optB86b-vdW": 5.02}, "agreement": "r²SCAN, PBEsol, RPBE and optB86b-vdW put the migration barrier from 3.50 to 3.86 eV, a spread of 9% of r²SCAN's value."}, "rates": {"about": "Each is log₁₀ of a rate in s⁻¹, as ν exp(−E/kT) with that functional's energy. ν is 12 THz, the frequency in a sine-shaped well of the limiting hop's r²SCAN height, length and mass. That leaves out the entropy and the number of equivalent hops, which can add two or more decades, and an error of 0.1 eV is 0.75 decades at 400 °C.", "one pair's passages over the highest saddle": {"100 °C": {"r²SCAN": -39.0, "PBEsol": -35.5, "RPBE": -34.2, "optB86b-vdW": -35.7}, "400 °C": {"r²SCAN": -15.8, "PBEsol": -13.9, "RPBE": -13.1, "optB86b-vdW": -14.0}, "800 °C": {"r²SCAN": -5.0, "PBEsol": -3.8, "RPBE": -3.4, "optB86b-vdW": -3.9}}}, "the lowest form, in r²SCAN": {"form": "The guest lies off the sites, 0.7 Å from the nearest. Empty or shared sites: C (0.7 Å from the guest), W (1.5 Å from the guest), C (3.5 Å from the guest). An atom of W (2.4 Å from the guest) lies off the sites, 2.12 Å from an atom of C.", "guest's nearest atoms' distances, Å": {"W": [2.37, 2.38, 2.39, 2.43, 2.72, 2.78], "C": [2.46, 2.49, 2.6, 2.94, 3.08]}, "guest's Bader charge, e": -0.61, "guest's Bader volume, Å³": 14.2, "guest's moment, μB": 0.0, "relaxation volume, Å³": 11.6, "atoms around the guest (x y z from it, Å)": "W 1.14 0.56 -2.00; W -2.06 0.54 1.05; W 1.74 0.46 1.57; W -0.48 -2.14 1.04; C -0.46 -0.36 2.39; C 1.05 2.21 -0.47; C 2.53 -0.33 -0.46; W -1.90 0.53 -1.88; W -0.42 -2.01 -1.87; C -1.91 2.19 -0.44; C 1.01 -2.87 -0.45; W -0.41 3.01 0.96; C -0.42 -0.32 -3.27; W 2.49 -2.06 0.92; C -3.35 -0.32 -0.45; C -1.87 -2.86 -0.44; C 1.00 2.24 2.45"}, "the highest saddle, in r²SCAN": {"on a hop in which": "an atom of C moves 2.97 Å", "that atom's nearest atoms' distances, Å": {"W": [2.05, 2.08, 2.23, 2.27, 2.52, 2.55], "Pd": [2.1]}, "guest's nearest atoms' distances, Å": {"C": [2.1, 2.42], "W": [2.26, 2.36, 2.4, 2.48, 2.54, 2.54]}, "guest's Bader charge, e": -0.55, "guest's Bader volume, Å³": 12.9, "guest's moment, μB": 0.0, "relaxation volume, Å³": 14.9, "atoms around the guest (x y z from it, Å)": "C 1.90 -0.83 0.31; W -1.65 0.99 -1.18; W 0.22 -2.09 -1.08; W 1.94 0.92 -1.08; C 0.14 -0.04 -2.41; W -1.45 0.87 1.82; W 1.57 0.83 1.81; W 0.08 -1.76 1.83; C -2.87 0.00 0.36; C -1.40 2.54 0.36; C -1.33 -2.59 0.37; C 1.60 2.49 0.36; C 0.08 -0.02 3.18; W -2.79 -1.71 -1.07"}, "path": {"about": "Energies here are r²SCAN's with the quicker settings, over form A, which is the lowest with the final ones. These hops can be repeated without end, and each round advances the guest by 2.52 Å along [1 -1 0] on average.", "forms": {"A": {"energy, eV": 0.0, "form": "The guest lies off the sites, 0.7 Å from the nearest. Empty or shared sites: C (0.7 Å from the guest), W (1.5 Å from the guest), C (3.5 Å from the guest). An atom of W (2.4 Å from the guest) lies off the sites, 2.12 Å from an atom of C."}, "B": {"energy, eV": 0.59, "form": "The guest is on a site of C, 0.11 Å from its centre. Empty site: C (2.8 Å from the guest)."}, "C": {"energy, eV": 2.97, "form": "The guest is on a site of C, 0.28 Å from its centre. Empty or shared sites: C (2.7 Å from the guest), C (2.7 Å from the guest). An atom of C (3.1 Å from the guest) lies off the sites, 1.6 Å from an atom of C."}}, "hops": [{"from": "B", "to": "C", "in which": "an atom of C moves 1.63 Å", "top, eV": 3.17}, {"from": "C", "to": "B", "in which": "an atom of C moves 1.63 Å", "top, eV": 3.17}, {"from": "B", "to": "B", "in which": "an atom of C moves 2.97 Å", "top, eV": 3.82}, {"from": "B", "to": "B", "in which": "the guest moves 2.7 Å", "top, eV": 1.39}]}, "notes_on_the_results": {"doubts": ["A host atom's hop limits the path, and atoms can take wrong sites well under its top. Cycles with two host atoms on wrong sites weren't tried, so the barrier is an upper bound.", "The host's atoms are arranged otherwise in the lowest pair than round the lone vacancy. The other methods take r²SCAN's choice for each, which may itself make their binding energies differ."]}, "run_times": ["r²SCAN relaxation of the perfect supercell, in our DFT code (128 atoms): 47 s on 16 vCPUs (AMD EPYC).", "r²SCAN single points at the full cutoff, on the fine mesh with a search for lower electronic states, and on the coarse mesh, in our DFT code, 7 runs (127 to 128 atoms): 577 to 1,056 s each on 16 vCPUs (AMD EPYC, Intel Xeon).", "single points in PBEsol, RPBE, optB86b-vdW, in our DFT code, 4 runs (127 to 128 atoms): 85 to 1,053 s each on 8 vCPUs (AMD EPYC, Intel Xeon).", "relaxations of a reference crystal or molecule in each functional, in our DFT code, 8 runs (1 to 8 atoms): 4 to 17 s each on 8 vCPUs (AMD EPYC, Intel Xeon).", "a search for forms and paths with the learned potential PET-OMat-S 1.0, which only proposes structures (127 atoms): 1,205 s on 8 vCPUs (AMD EPYC).", "a stretch of the search for the lowest path, which is many r²SCAN relaxations and elastic bands, in our DFT code (127 atoms): 2,592 s on 16 vCPUs (AMD EPYC).", "a search for single sites' forms with the learned potential PET-OMat-S 1.0, which only proposes structures, 2 runs (127 to 128 atoms): 81 to 397 s each on 4 vCPUs (AMD EPYC).", "r²SCAN relaxations of one site, in our DFT code, 2 runs (127 to 128 atoms): 54 to 76 s each on 8 vCPUs (AMD EPYC)."]}